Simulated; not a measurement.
{"formula": "Cu3VSe2S2", "space_group": "Cmm2", "property": "dielectric response", "method": {"name": "r²SCAN perturbation theory, at 0 K", "program": "dft", "known_error": "In our tests against measurements, in r²SCAN, electronic permittivities over 5, in transition metals' compounds, were typically 16% too high (12 crystals), and static ones under 20 in those compounds were 13% off (10, mostly measured at room temperature)."}, "notes": ["In our tests on crystals that have gaps under 1.5 eV and no Pb or Bi, the electronic permittivity was up to 40% off.", "Our six compounds of Cu had electronic permittivities 15 to 38% too high.", "The indices and the reflectance, at normal incidence, hold well below the gap and above the vibrations, and the polarisability is by Clausius and Mossotti's relation. A single permittivity is a mean over directions, and the single index and the reflectance follow from the mean electronic permittivity. The principal indices are listed lowest first, and the birefringence is their spread.", "Tensors have x along a and y in the plane of a and b, and a Born tensor is that of the atom at its site's listed position, with a row for each direction of the field. An element's sites are numbered in the structure's order.", "The listed frequencies are harmonic, at Γ and transverse, with each degenerate set given once. Stability away from Γ wasn't calculated.", "The static permittivity is for a cell that keeps its shape, so it leaves out any part from a piezoelectric strain.", "The remaining notes are on the crystal's structure and ground state.", "r²SCAN puts Cu's and Ag's filled d levels too high, so such a compound's gap is typically 0.6 to 1.1 eV too narrow, and can close."], "caution": "Some of these results are doubtful; see the notes after them.", "structure": {"cell": {"a": 7.615, "b": 7.886, "c": 5.475}, "sites": [["Cu", "2a", 0, 0, 0], ["Cu", "4c", 0.25, 0.25, 0.4821], ["V", "2a", 0, 0, 0.4928], ["Se", "4d", 0.2524, 0, 0.7372], ["S", "4e", 0, 0.2274, 0.258]], "relaxed_in": "r²SCAN", "starting_structure": "a calculated one from the Materials Project"}, "values": {"static_permittivity": 7.69, "electronic_permittivity": 7.31, "ionic_permittivity": 0.38, "refractive_index": 2.7, "principal_refractive_indices": [2.689, 2.693, 2.728], "birefringence": 0.039, "reflectance_below_the_gap": 0.212, "electronic_polarisability_Å3_per_formula_unit": 26.6, "static_permittivity_tensor": [[7.78, 0, 0], [0, 7.68, 0], [0, 0, 7.59]], "electronic_permittivity_tensor": [[7.44, 0, 0], [0, 7.25, 0], [0, 0, 7.23]], "born_charges_e": [{"site": "Cu1", "mean": 0.19, "tensor": [[0.35, 0, 0], [0, 0.27, 0], [0, 0, -0.04]]}, {"site": "Cu2", "mean": 0.19, "tensor": [[0.04, -0.13, 0], [-0.23, 0.23, 0], [0, 0, 0.31]]}, {"site": "V", "mean": 1.34, "tensor": [[1.23, 0, 0], [0, 1.45, 0], [0, 0, 1.35]]}, {"site": "Se", "mean": -0.45, "tensor": [[-1.03, 0, -0.83], [0, 0.09, 0], [-0.82, 0, -0.42]]}, {"site": "S", "mean": -0.51, "tensor": [[0.21, 0, 0], [0, -1.19, 0.96], [0, 0.95, -0.54]]}], "infrared_active_frequencies_cm-1": [82, 88, 148, 154, 162, 166, 173, 193, 195, 199, 201, 282, 287, 292, 314, 368, 427, 440], "permittivity_that_each_adds": [0.0, 0.0, 0.01, 0.01, 0.0, 0.04, 0.05, 0.03, 0.0, 0.02, 0.0, 0.0, 0.0, 0.02, 0.0, 0.04, 0.06, 0.09], "other_optical_frequencies_cm-1": [84, 187, 300], "highest_polar_longitudinal_frequency_cm-1": 448}, "ground_state": {"method": "r²SCAN", "program": "dft", "energy_above_hull_meV_per_atom": 0, "magnetic_order": "none"}, "notes_on_the_results": {"notes": ["The k-mesh may be coarse for the vibrations. It wasn't refined further, since a small error in their forces would change the static permittivity by under 4%.", "The least direct gap is only 1.41 eV in r²SCAN, whose gaps are usually too narrow, so the electronic permittivity and the figures that grow with it may be too large. In our tests r²SCAN's ε∞ was 7% above measurement in GaAs, but 29% in Cu₂O, whose band edge has d states.", "Of the 0.38 that the ions add to the mean permittivity, 0.09 comes from the vibration at 440 cm⁻¹ (kinetic energy 49% S and 49% V), 0.06 from that at 427 cm⁻¹ (55% S and 42% V) and 0.05 from that at 173 cm⁻¹ (50% Se, 24% Cu and 19% V). The polar vibrations' mean frequency, weighted by what each adds and taken over inverse squares, is 236 cm⁻¹. That leaves out those under 148 cm⁻¹, which together add only 0.01.", "The lowest optical vibration's kinetic energy is 64% Cu and 31% Se, and the highest one's 49% S and 49% V."]}, "run_times": {"this_property": ["r²SCAN DFPT Γ-point phonons, permittivity and Born charges with their ground state (8 atoms, 128 k-points, further k-points of its own for the field's response): 32 s on 16 vCPUs (AMD EPYC)."]}}